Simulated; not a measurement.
{"formula": "La3Co4Sn4", "space_group": "C2/m", "property": "altermagnetism and spin splitting", "method": {"name": "r²SCAN", "program": "dft", "known_error": "Its classing of a given order agreed with a second analysis for all 137 antiferromagnets in our tests, so it is as sure as the calculated order and structure."}, "notes": ["These values belong to the calculated collinear order, which may well not be the real one, and another order would have others.", "The values leave out spin–orbit coupling.", "The remaining notes are on the crystal's structure and ground state.", "r²SCAN puts the magnetic metals Cr, Fe and Co too low in energy beside many of their compounds, so one that has been made can seem unstable, most of all where that element is among its competing phases.", "r²SCAN can give a metal moments that are too large, or that the real one lacks, and can choose the wrong order."], "structure": {"cell": {"a": 25.581, "b": 4.483, "c": 4.602, "beta": 97.31}, "sites": [["La", "2a", 0, 0, 0], ["La", "4i", 0.1581, 0, 0.6841], ["Co", "4i", 0.2499, 0, 0.2749], ["Co", "4i", 0.4022, 0, 0.9478], ["Sn", "4i", 0.3008, 0, 0.8035], ["Sn", "4i", 0.4435, 0, 0.4721]], "relaxed_in": "r²SCAN", "starting_structure": "a guess, made by putting other elements into a structure that a learned potential had relaxed, and scaling its cell"}, "values": {"is_altermagnet": false, "largest_spin_moment_within_a_sphere_μB": 1.74}, "ground_state": {"method": "r²SCAN", "program": "dft", "energy_above_hull_meV_per_atom": 186, "magnetic_order": "antiferromagnetic"}, "notes_on_the_results": {"notes": ["In the calculated order, spins are opposed in all of the Co1–Co1 pairs at 3.05 Å and in none at 3.38 Å. An element's sites are numbered as they come in the structure. The real crystal's pattern can be another.", "It isn't an altermagnet, since a translation takes one spin's atoms to the other's, which makes the two spins' bands the same at every k-point. None of the orders that were searched is one.", "The remaining notes are on the crystal's structure and ground state.", "The crystal's relaxation began in space group Immm with 11 atoms in the primitive cell, and didn't keep that symmetry."]}}